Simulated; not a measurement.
{"formula": "TiCl3", "space_group": "P6_3/mcm", "property": "electric field gradients and quadrupole couplings", "method": {"name": "r²SCAN+U+rVV10 (U = 1.4 eV on Ti)", "program": "dft", "known_error": "In our tests on 74 crystals, none a known magnet or with a U, 83 quadrupole couplings lay typically 10% from the measured ones, but small ones can be far off, and in four salts with nearly degenerate d orbitals Fe's Mössbauer splittings were mostly 1.6 to 3 times too large."}, "notes": ["The gradients are for atoms at rest. Vzz is the tensor's principal value of largest size. A coupling is the size of eQVzz/h, for the isotope's tabulated quadrupole moment Q (Stone, IAEA, INDC(NDS)-0833, 2021).", "The gradients are those of the magnetic state, whose order, uneven filling of the orbitals or slight distortion can give a site a gradient or an asymmetry that the structure's symmetry forbids. Where it makes a site's atoms differ, the largest is given. An NQR line leaves out the hyperfine field of that order, which would split it.", "The remaining notes are on the crystal's structure and ground state.", "A real form can lie above another if it is made at high pressure or temperature. DFT can also misrank two forms, as r²SCAN puts rutile above anatase, and hcp Co above bcc.", "In our tests on five chlorides and bromides, the gap in r²SCAN with a U was up to 1.5 eV too narrow.", "r²SCAN+U+rVV10 can choose the wrong magnetic order, or give one to a crystal that really has none.", "A U can give moments to a compound with one d electron that really has none, as it does the metal SrVO₃, and VO₂, whose ions really pair."], "caution": "The crystal's structure or ground state is in some doubt; see the notes after the results.", "structure": {"cell": {"a": 6.196, "c": 5.889}, "sites": [["Ti", "2b", 0, 0, 0], ["Cl", "6g", 0.3112, 0, 0.25]], "relaxed_in": "r²SCAN+U+rVV10 (U = 1.4 eV on Ti)", "starting_structure": "a measured one from the Crystallography Open Database"}, "values": {"sites": {"Ti": {"Vzz_1e21_V_per_m2": -9.81, "asymmetry": 0.0, "isotope": "49Ti", "quadrupole_coupling_size_MHz": 58.6, "highest_NQR_line_MHz": 12.6}, "Cl": {"Vzz_1e21_V_per_m2": -6.96, "asymmetry": 0.28, "Vzz_axis": "at right angles to c", "isotope": "35Cl", "quadrupole_coupling_size_MHz": 13.8, "highest_NQR_line_MHz": 6.96}}}, "ground_state": {"method": "r²SCAN+U+rVV10", "program": "dft", "energy_above_hull_meV_per_atom": 32, "magnetic_order": "antiferromagnetic"}, "notes_on_the_results": {"notes": ["By Löwdin's projections, Cl's p orbital along the axis of Vzz holds 1.88 electrons, and the two across it 1.77 each on average. These counts move charge from anions to cations, so they compare only between sites with like neighbours, and to about 0.03 electron. In our tests an imbalance of under 0.2 electron followed the gradient poorly.", "The remaining notes are on the crystal's structure and ground state.", "The crystal lies 32 meV per atom above another structure of this formula, a measured one (COD 1535654) in space group C2/m.", "The electrons with a U may settle in several states, and this is the lowest that a search found in this cell."]}, "run_times": {"this_property": ["r²SCAN+U+rVV10 single point with electric field gradients (8 atoms, 252 k-points, spin-polarised): 28 s on 4 vCPUs (AMD EPYC).", "r²SCAN+U+rVV10 single point (8 atoms, 252 k-points, spin-polarised): 40 s on 4 vCPUs (AMD EPYC).", "Together these used 4.5 vCPU-minutes."]}}